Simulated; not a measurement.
{"material": "amorphous Ta₅₄Nb₄₆ oxide", "nominal_atomic_percent": {"Nb": 13.14, "O": 71.43, "Ta": 15.43}, "how_its_cells_were_made": "The learned potential PET-MAD-S 1.6 cooled 6 melts of about 98 atoms (starting temperature 3800 to 4400 K) at 83 to 97 K/ps, with its pressure corrected to DFT's, to 45% of their starting temperature, and then to 300 K in a few ps. VASP, in r²SCAN+rVV10 without spin, then relaxed each glass's atoms and volume at 0 K. Springs kept the hot anions from pairing. So fast a quench leaves more disorder than a real glass has, and the composition may really crystallise or unmix.", "cell": "Number 5 of 6. One cell's values scatter about the glass's.", "atoms_in_the_cell": {"Nb": 13, "O": 70, "Ta": 15}, "structure": {"method": "A learned potential's quench, last relaxed in r²SCAN+rVV10 by our DFT code.", "cubic_cell_side_angstrom": 11.269, "positions_angstrom": {"Nb": [[11.01, 4.66, 9.93], [6.73, 6.17, 0.36], [9.52, 1.61, 8.88], [0.48, 0.15, 2.79], [1.31, 3.27, 6.86], [6.51, 9.45, 2.21], [6.11, 2.55, 10.78], [1.7, 7.83, 9.4], [10.3, 3.18, 3.9], [3.89, 0.56, 1.74], [6.14, 1.25, 7.73], [8.95, 0.7, 0.72], [9.18, 8.2, 4.49]], "O": [[11.25, 3.85, 5.26], [4.11, 10.63, 0.23], [3.44, 7.05, 8.57], [7.8, 7.12, 10.49], [5.82, 5.27, 4.08], [6.19, 3.02, 8.74], [2.71, 0.79, 9.79], [1.07, 1.5, 5.92], [9.79, 6.18, 9.14], [10.6, 4.76, 2.79], [10.9, 2.05, 7.69], [0.35, 1.98, 3.02], [2.67, 7.72, 11.01], [10.21, 7.61, 3.02], [2.25, 5.01, 6.72], [9.56, 11.24, 7.7], [4.99, 6.56, 6.85], [5.14, 5.72, 1.57], [4.11, 1.87, 3.25], [0.61, 3.08, 10.41], [5.49, 1.64, 0.96], [2.98, 6.66, 2.18], [11.15, 10.72, 4.39], [0.11, 8.69, 9.78], [5.09, 6.42, 10.44], [3.32, 6.42, 4.76], [4.1, 0.03, 7.63], [5.37, 8.14, 3.47], [2.27, 10.96, 2.44], [7.89, 6.94, 4.88], [7.95, 9.18, 3.38], [6.77, 5.66, 8.67], [5.55, 0.71, 9.55], [4.33, 3.06, 10.32], [2.67, 4.58, 0.09], [2.98, 8.6, 6.21], [10.46, 7.06, 5.52], [7.61, 10.7, 1.18], [0.03, 4.65, 7.82], [9.74, 1.61, 5.02], [1.08, 7.19, 7.54], [10.2, 0.8, 10.39], [9.06, 1.99, 1.9], [1.0, 6.02, 9.95], [8.6, 9.57, 9.56], [10.11, 4.98, 0.25], [9.08, 9.59, 5.81], [9.7, 8.09, 7.84], [3.08, 11.2, 5.2], [5.55, 1.62, 5.97], [9.23, 3.61, 9.17], [8.01, 6.05, 1.88], [8.81, 5.24, 6.74], [8.46, 3.91, 4.12], [2.96, 2.98, 5.67], [2.55, 9.59, 8.78], [6.83, 4.27, 11.24], [5.2, 10.7, 2.7], [2.7, 1.8, 0.89], [7.88, 1.61, 10.49], [5.09, 9.01, 9.28], [0.75, 10.37, 6.87], [10.12, 7.58, 0.45], [6.96, 8.21, 7.68], [7.98, 2.01, 7.61], [6.64, 4.05, 6.41], [6.26, 8.1, 1.01], [10.52, 10.95, 1.5], [2.21, 2.92, 8.39], [6.94, 10.88, 7.45]], "Ta": [[2.6, 10.26, 6.83], [9.85, 6.17, 1.77], [8.32, 9.54, 7.63], [7.41, 5.07, 5.06], [3.03, 6.65, 6.63], [3.5, 6.13, 0.45], [9.56, 7.96, 9.96], [2.52, 2.55, 10.41], [7.67, 4.19, 8.04], [4.1, 10.63, 9.6], [10.52, 6.38, 7.23], [3.91, 1.59, 5.04], [10.77, 0.48, 6.14], [5.51, 7.22, 8.56], [4.54, 6.54, 3.36]]}}, "density": {"method": "The volume that VASP's r²SCAN+rVV10 gave after the learned potential's quench.", "known_error": "It was 4% from the measured density (root mean square) in 45 oxide glasses and dense films.", "g_per_cm3": 5.85}, "thermal_conductivity": {"method": "Calculated by the harmonic theory of Allen and Feldman, in r²SCAN+rVV10 without spin, by our plane-wave PAW DFT code. That relaxed the cell's atoms again at its volume, to 0.003 eV/Å, and found its force constants by perturbation theory, at 500 eV and Γ. They were interpolated to 4×4×4 wavevectors, with the long-ranged forces of the Born charges. A mode's diffusivity sums its couplings to the others by the heat flux, and we gave that sum's delta function a Gaussian's standard deviation of 1.1 meV, which is four spacings of the lower half of the modes. The modes have Bose–Einstein statistics, and the structure is frozen at every temperature. Anharmonicity, the long free paths of sound waves, any electrons' heat and a film's interfaces are left out.", "known_error": "It usually reads low, and it failed its check on films. For about 55 bulk oxide glasses at room temperature, it gave a median 0.8 of the measured value, and 0.65 to 1.1 for eight in ten. About a quarter of those were measured as diffusivities, which we multiplied by our own heat capacities. For 19 oxide and nitride films the median was 0.8 too, but that range was 0.5 to 1.6, and it predicted the changes between one laboratory's films no better than assuming none. In–Zn and In–Ga–Zn oxides read 0.45 to 0.75, and no oxide of Hf or Zr could be checked. Other temperatures are nearly unchecked, and the cold values can be much lower still, as Si₃N₄'s was at 100 K.", "cautions": ["Some of these results are doubtful; see the notes after them."], "at_300_k_w_per_m_k": 0.67, "along_x_y_and_z_at_300_k_w_per_m_k": [0.641, 0.714, 0.655], "by_temperature_w_per_m_k": {"100 K": 0.349, "150 K": 0.47, "200 K": 0.558, "250 K": 0.622, "300 K": 0.67, "400 K": 0.733, "500 K": 0.771, "600 K": 0.794}, "notes_on_the_results": {"cautions": ["In this cell, some interpolated modes away from Γ are imaginary, and are left out."]}}, "dielectric_response": {"method": "Perturbation theory in r²SCAN+rVV10 by our DFT code, on a shifted 2×2×2 mesh, with the ions' part from the harmonic modes at Γ. One soft mode can dominate that part in a cell.", "known_error": "These weren't themselves checked against measurements. In 356 oxide cells both constants were a median 2% above those of a method in VASP, whose static constant erred by about 25% against measured oxides. That one was 1.6 to 1.8 times too high for five of nine films with much La or Zr, and only 0.4 to 0.6 of the four highest measured constants, those of Nb₂O₅, SrTa₂O₆, LaLuO₃ and a bismuth borate.", "electronic_dielectric_constant": 4.38, "static_dielectric_constant": 25.0, "mean_born_charges_e": {"Nb": 6.54, "O": -2.55, "Ta": 6.22}}, "run_times": ["r²SCAN+rVV10 relaxation, perturbation theory with a field and Allen–Feldman sums in our DFT code (98 atoms): 620 s on 16 vCPUs (AMD EPYC)."]}